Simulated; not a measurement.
{"formula": "Zr3CoIn", "space_group": "C2/m", "property": "plasma frequency and Fermi velocity", "method": {"name": "r²SCAN", "program": "The DFT code and BoltzTraP2 26.3.1", "known_error": "In our tests on 28 metals, its plasma frequencies missed the measured ones by 13% in the median and were mostly too high, most of all in the magnets Fe and FeSn, at 1.7 and 2.6 times the measured."}, "notes": ["BoltzTraP2 interpolated the bands from 2967 irreducible k-points. The sums over the Fermi surface are at 300 K, without spin–orbit coupling. The plasma frequency is Drude's, unscreened. All electrons are taken to have one mean free path λ, which isn't calculated. Correlations that make electrons heavier are left out.", "These are the figures of the magnetic order that is given, and can change much with that order.", "The remaining notes are on the crystal's structure and ground state.", "r²SCAN puts the magnetic metals Cr, Fe and Co too low in energy beside many of their compounds, so one that has been made can seem unstable, most of all where that element is among its competing phases.", "r²SCAN can give a metal moments that are too large, or that the real one lacks, and can choose the wrong order."], "caution": "The crystal's structure or ground state is in some doubt; see the notes after the results.", "structure": {"cell": {"a": 11.138, "b": 3.312, "c": 11.375, "beta": 103.15}, "sites": [["Zr", "4i", 0.006, 0, 0.3193], ["Zr", "4i", 0.2856, 0, 0.7574], ["Zr", "4i", 0.3826, 0, 0.0753], ["Co", "4i", 0.0854, 0, 0.094], ["In", "4i", 0.3503, 0, 0.4673]], "relaxed_in": "r²SCAN", "starting_structure": "a calculated one from the Alexandria database"}, "values": {"plasma_frequency_eV": 2.13, "rms_fermi_velocity_1e5_m_per_s": 2.21, "resistivity_times_mean_free_path_1e-16_ohm_m2": 26.1, "lowest_plasma_frequency_eV": 1.37, "highest_plasma_frequency_eV": 3.03, "resistivity_times_mean_free_path_along_best_axis_1e-16_ohm_m2": 13.9, "resistivity_times_mean_free_path_along_worst_axis_1e-16_ohm_m2": 55.2}, "ground_state": {"method": "r²SCAN", "program": "dft", "energy_above_hull_meV_per_atom": 113, "magnetic_order": "antiferromagnetic", "kind_of_order_is_decided_in_this_method": false}, "notes_on_the_results": {"notes": ["The plasma frequency is 3.03 eV along b, 1.59 at 5° from c and 1.37 at 5° from the normal to the bc plane, with a root mean square of 2.13. On their own k-mesh, these sums have 0.73 states per eV and atom at the Fermi level.", "The resistivity times λ is 13.9 × 10⁻¹⁶ Ω m² along b, 40.3 at 5° from c and 55.2 at 5° from the normal to the bc plane, with a harmonic mean of 26.1.", "The remaining notes are on the crystal's structure and ground state.", "The magnetic order is undecided, since the lowest states are too close to rank with confidence."]}, "run_times": {"this_property": ["r²SCAN single point with band energies, 19 runs (20 atoms, 320 k-points, spin-polarised): from 61 s (bands at 57 k-points) to 5.7 min (bands at 371 k-points) on 16 vCPUs, summing to 65 min.", "BoltzTraP2, band interpolation and Boltzmann transport, 5 runs (20 atoms, 28 bands): from 6 s (57 irreducible k-points) to 90 s (2,967 irreducible k-points) on 4 vCPUs, summing to 2.0 min.", "Together these used 17 vCPU-hours."]}}